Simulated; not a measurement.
{"title": "Dissociative adsorption, on bare cubic TaN(100), distorted: HfCl₄ dissociates at its bond to Cl", "sort": "dissociative adsorption", "process": "Steps of this sort occur in chemical vapour and atomic layer deposition. These molecules and this surface are one of many combinations that were calculated for comparison, and need not be a working process.", "equation": "HfCl₄ → HfCl₃* + Cl*", "notation": "A star marks what is bound to the surface.", "surface": "bare cubic TaN(100), distorted", "molecules": ["HfCl₄, hafnium tetrachloride"], "series": [{"series": "on several surfaces: HfCl₄ dissociates at its bond to Cl", "what_changes": "the surface", "here": "bare cubic TaN(100), distorted"}, {"series": "on bare cubic TaN(100), distorted: MCl₄ dissociates at its bond to Cl", "what_changes": "the central atom M", "here": "Hf"}, {"series": "on bare cubic TaN(100), distorted: HfL₄ dissociates at its bond to L", "what_changes": "the ligand L", "here": "Cl"}, {"series": "on bare cubic TaN(100), distorted: HfCl₄ loses one Cl after another, the first as it arrives from the gas", "what_changes": "the number of ligands already lost", "here": 0}], "method": {"slab": "The slab was cut from the bulk crystal, with 3 atomic layers. The lowest is held at the bulk's places. The best arrangements from annealing with the learned potential PET-MAD-S were at most 0.01 eV lower in DFT. The cell has r²SCAN+rVV10's own lattice constants. Real cubic TaN has vacancies. This perfect, thin slab distorts, which lifts one top N in four and lowers the energy by about 0.17 eV for each top Ta. That pattern is this cell's, not a measured one, and an adsorbate can change it. For this record DFT relaxed all but the 32 held atoms of the slab's 96 (Ta₄₈N₄₈), in a periodic cell of 12.41 by 12.41 Å at 90° (1.54 nm²) that is 22.5 Å high.", "dft": "Plane-wave PAW DFT in our DFT code, with a cutoff of 510 eV (around which the plane waves fade out), a 3×3 mesh of k-points centred on Γ, Gaussian smearing of 0.2 eV and a dipole correction. Each gas is one molecule in a box, at the same cutoff. Structures were converged on r²SCAN+rVV10's own forces, to 0.03 eV/Å unless a doubt says otherwise, by our optimiser, in which a learned potential only chooses the next point. Each energy is then a single point with a search for lower electronic states, magnetic ones included. The values in rev-vdW-DF2 and RPBE are such single points on r²SCAN+rVV10's structures, and not those methods' own minima or saddles. RPBE has no dispersion term, so can put a state that dispersion binds, as it does a large adsorbed molecule, far too high.", "search": "Paths were searched with the potential PET-MAD (PET-MAD-S 1.6, learned from r²SCAN without spin), with D3(BJ) added. From 18 choices of reacting atoms it relaxed 343 poses with the bonds half made, tried to climb from 49 of them to saddles, and drove the bonds from 30 other starts, and found 44 paths, repeats included. The choices were of these sorts: with the molecule's Hf brought to an N atom bonded to five Ta, and its Cl to a Ta atom bonded to five N; over one Ta atom; with the molecule's Hf brought to a Ta atom bonded to five N, and its Cl to a Ta atom bonded to five N; with only the ligand brought to a Ta atom bonded to five N. A second learned potential made 163 further searches for saddles and relaxed 200 poses of the adsorbed gas. 6 of the lowest paths were then tried in DFT. A path, or another reaction altogether, may exist.", "zero_point_terms": "They are harmonic, from the vibrations of 11 atoms at and around the reacting bonds, with all the others held. Each is for r²SCAN+rVV10's own states, and needn't suit a method whose value is between others.", "warnings": "The optimiser's points go through the program's interface for dynamics, which can warn of a trajectory's energy whenever the search jumps to an unrelated structure. A real change of electronic state at a given structure shows against its single point, and is then listed as a doubt."}, "known_errors": ["This sort of step missed our check against measurements. Against 10 barriers from the gas to the dissociation of H₂, CH₄ and NH₃ on elemental metals, derived from experiments, r²SCAN+rVV10 was off by 0.34 eV on average (55% of their mean size), and too low in 9. Of 24 differences over 0.3 eV between those cases, r²SCAN+rVV10 had the right sign in 24, and was off by 0.26 eV (35%) on average. Most of the references are for a rigid face, where ours relaxes. That of H₂ on Ru is on the way in from the gas, where ours is a later saddle. No precursor was checked.", "In 97 random steps of this kind, searched with one potential, a second search with twice the tries found a path more than 0.1 eV lower, or one with no barrier, in 16, where barriers averaged 0.9 eV. Three slower ones hadn't ended, and neither search can find a mechanism that wasn't among its routes.", "On our structures, mostly of non-metals, VASP's single points repeated 133 of r²SCAN+rVV10's barriers to 0.008 eV on average (1% of their mean size), and 159 reaction energies to 0.012 eV (1%). A finer k-mesh moved such values by under 0.01 eV on average (under 1%), and by 0.17 eV at most.", "This face's energies depend on the slab's thickness. Molecules and reactions weren't tested so. ", "Energies are electronic ones, extrapolated to no smearing, with no zero-point, thermal or entropy terms and no spin–orbit coupling. They hold for this slab and coverage, and the slab's size wasn't varied for this case."], "doubts": ["Some of these results are doubtful; see the notes after them."], "reacting_bonds": {"where_the_product's_search_began": "over one Ta atom", "bonds_to_break": ["Hf97–Cl98"], "pairs_that_the_search_drew_together": ["Hf97–Ta74", "Cl98–Ta74"]}, "outcome": "No path for this step was found, so the barrier is unknown. One search ended thus: “The search hadn't ended after 119 DFT calculations.” The product is the lowest that a separate search with the potential found, relaxed by DFT.", "values": [{"quantity": "barrier", "definition": "No path was found.", "eV": null}, {"quantity": "adsorption energy", "definition": "The energy of the adsorbed complex less that of the reactants apart. It's negative where the gas binds, before it reacts. Only places near the reacting sites were searched.", "eV": {"r²SCAN+rVV10": -4.23, "rev-vdW-DF2": -3.63, "RPBE": -1.54}, "agreement": "The slab's 2 methods with dispersion agree on the sign, and span 0.60 eV, or 14% of r²SCAN+rVV10's value. RPBE, without dispersion, has the same sign as r²SCAN+rVV10.", "zero_point_term_to_add_eV": {"r²SCAN+rVV10": 0.05}}, {"quantity": "reaction energy", "definition": "The energy of the surface after the step less that of the reactants apart. It's negative where the step releases energy.", "eV": {"r²SCAN+rVV10": -3.16, "rev-vdW-DF2": -2.65, "RPBE": -0.91}, "agreement": "The slab's 2 methods with dispersion agree on the sign, and span 0.51 eV, or 16% of r²SCAN+rVV10's value. RPBE, without dispersion, has the same sign as r²SCAN+rVV10.", "zero_point_term_to_add_eV": {"r²SCAN+rVV10": 0.04}}], "notes": ["In rev-vdW-DF2 the atoms' moments differ much from r²SCAN+rVV10's in the surface before the step, the adsorbed complex and the surface after the step.", "In RPBE the atoms' moments differ much from r²SCAN+rVV10's in the surface before the step and the adsorbed complex."], "states": {"about": "All of these are r²SCAN+rVV10's, unless a key names another method. An atom's number is its place in the cell, and a bonded neighbour is any atom within about 1.3 times the sum of the covalent radii, which at a saddle can be a mere contact. Energies count from the surface before the step, with any arriving gas far away. Atoms' moments are Hirshfeld's. Where a molecule has no bound empty level, its LUMO is a state of its box. A d band's centre is taken from 10 eV below the Fermi level to 5 eV above. The dipole is the whole cell's, and is positive where its positive end is on top.", "in_order": [{"state": "the surface before the step", "is": "a minimum", "bonded_neighbours_Å": {"Ta74": "N58 2.12, N90 2.15, N89 2.19, N86 2.20, N85 2.38"}, "bader_charges_e": {"Ta74": 1.82}, "moments_muB": {"cell": 0.12, "Ta74": -0.01}, "work_function_eV": 3.34, "d_band_centres_from_the_fermi_level_eV": {"Ta74": -0.02}, "dipole_e_Å": 0.33}, {"state": "the arriving gas", "is": "a molecule of HfCl₄", "lengths_Å": {"Hf97–Cl98": 2.3}, "bonded_neighbours_Å": {"Hf97": "Cl101 2.30, Cl98 2.30, Cl100 2.30, Cl99 2.30", "Cl98": "Hf97 2.30"}, "bader_charges_e": {"Hf97": 2.39, "Cl98": -0.6}, "homo_lumo_gap_eV": {"r²SCAN+rVV10": 5.88}}, {"state": "the adsorbed complex", "is": "a minimum off the path, the lowest that was found with the gas whole, which may lie at another site", "energy_eV": -4.23, "lengths_Å": {"Hf97–Cl98": 2.47, "Hf97–N95": 2.07, "Hf97–Ta80": 2.94}, "bonded_neighbours_Å": {"Ta80": "N91 2.21, N64 2.24, N96 2.27, N95 2.29, N92 2.30, Cl98 2.53", "N95": "Hf97 2.07, Ta36 2.17, Ta67 2.22, Ta68 2.22, Ta79 2.29, Ta80 2.29", "Hf97": "N95 2.07, Cl98 2.47, Cl100 2.47, Cl101 2.51, Cl99 2.51", "Cl98": "Hf97 2.47, Ta80 2.53"}, "bader_charges_e": {"Ta80": 1.78, "N95": -1.88, "Hf97": 2.0, "Cl98": -0.68, "sum over the atoms from the gas": -0.75}, "moments_muB": {"cell": 0.76, "Ta80": 0.0, "N95": 0.0, "Hf97": 0.0, "Cl98": 0.0}, "work_function_eV": 3.6, "dipole_e_Å": 0.05, "other_bonds_since_the_reactants": "Ta67–Cl101, Ta68–Cl99, Ta79–Cl100, Ta80–Cl98 and N95–Hf97 formed, and Ta34–N93, Ta41–N88 and Ta43–N86 parted"}, {"state": "the surface after the step", "is": "a minimum", "energy_eV": -3.16, "lengths_Å": {"Hf97–Cl98": 4.86, "Hf97–Ta74": 2.95, "Cl98–Ta74": 4.11}, "bonded_neighbours_Å": {"Ta74": "N89 2.15, N85 2.17, N58 2.26, N86 2.28, N90 2.34", "Hf97": "N86 2.27, Cl101 2.32, Cl99 2.52, Cl100 2.54", "Cl98": "Ta78 2.38"}, "bader_charges_e": {"Ta74": 1.57, "Hf97": 1.81, "Cl98": -0.66, "sum over the atoms from the gas": -0.88}, "moments_muB": {"cell": 0.0, "Ta74": -0.01, "Hf97": -0.03, "Cl98": 0.0}, "work_function_eV": 4.23, "cell's_moment_by_method_muB": {"r²SCAN+rVV10": 0.0, "rev-vdW-DF2": 0.0, "RPBE": 0.0}, "dipole_e_Å": -0.39, "other_bonds_since_the_reactants": "Ta71–Cl100, Ta75–Cl99, Ta78–Cl98 and N86–Hf97 formed"}]}, "structures": {"about": "Positions in Å of the reacting groups and the atoms that hold them, with the vacuum along +z. The slab is periodic in its plane, so two bonded atoms may be printed a cell apart. The minima and saddles are r²SCAN+rVV10's.", "the surface before the step": "N58 10.85 7.58 8.15; Ta71 7.63 10.97 10.24; Ta74 10.99 7.87 10.24; Ta75 10.99 10.74 10.24; Ta78 13.84 7.84 10.22; N85 9.30 6.20 10.35; N86 9.32 9.31 10.35; N89 12.38 6.20 10.54; N90 12.44 9.31 10.92", "the surface after the step": "N58 11.01 7.74 8.08; Ta71 7.63 10.93 10.29; Ta74 10.78 7.63 10.32; Ta75 10.97 10.97 10.30; Ta78 14.04 7.67 10.40; N85 9.31 6.06 10.61; N86 9.30 9.36 10.33; N89 12.38 6.22 10.55; N90 12.42 9.29 10.29; Hf97 9.31 8.89 12.56; Cl98 14.07 7.91 12.77; Cl99 11.03 10.72 12.83; Cl100 7.56 10.71 12.82; Cl101 9.32 7.31 14.26"}, "notes_on_the_results": {"doubts": ["By the adsorbed complex, Ta34–N93 and Ta41–N88 parted too. The equation doesn't show that, and the energies include it.", "The program warned of the electronic state or energy of the adsorbed complex (changed order, unconfirmed state).", "The program warned of the electronic state or energy of the surface after the step (changed order)."]}, "run_times": ["search for the step's paths with the learned potential PET-MAD and D3(BJ), 2 runs (101 atoms): 3,067 to 3,561 s each on 16 vCPUs (AMD EPYC).", "first guesses at the step's saddles with the learned potential PET-MAD and D3(BJ), 2 runs (101 atoms): 371 to 452 s each on 16 vCPUs (AMD EPYC).", "searches for saddles and their ends with a learned potential, and not DFT, 6 runs (101 atoms): 13 to 249 s each on one shared H100.", "turning groups about their bonds, with no energies, 2 runs: 2 to 3 s each on 4 vCPUs (AMD EPYC).", "relaxations with a learned potential, and not DFT, 3 runs (101 atoms): 23 to 54 s each on one shared H100.", "checks of the proposed structures with the learned potential PET-MAD and D3(BJ), 3 runs (101 atoms): 21 to 285 s each on 8 vCPUs (AMD EPYC).", "r²SCAN+rVV10 relaxation in our DFT code, with the learned potential PET-MAD choosing the steps, 3 runs (96 atoms): 618 to 3,220 s each on 16 vCPUs (AMD EPYC, Intel Xeon).", "r²SCAN+rVV10 single point in our DFT code, with a search for lower electronic states (96 atoms): 8,060 s on 16 vCPUs (AMD EPYC).", "r²SCAN+rVV10 relaxation of a molecule in our DFT code, with the learned potential PET-MAD choosing the steps (5 atoms): 16 s on 8 vCPUs (AMD EPYC).", "r²SCAN+rVV10 single point of a molecule in our DFT code, with a search for lower electronic states (5 atoms): 28 s on 8 vCPUs (AMD EPYC).", "r²SCAN+rVV10 search for saddles and their ends in our DFT code, with the learned potential PET-MAD choosing the steps, 2 runs (101 atoms): 54,022 to 54,077 s each on 32 vCPUs (AMD EPYC, Intel Xeon 6975P-C).", "r²SCAN+rVV10 relaxation in our DFT code, with the learned potential PET-MAD choosing the steps, 8 runs (101 atoms): 3,386 to 11,630 s each on 32 vCPUs (AMD EPYC, Intel Xeon).", "r²SCAN+rVV10 single point in our DFT code, with a search for lower electronic states, 10 runs (96 to 101 atoms): 2,379 to 5,303 s each on 32 vCPUs (AMD EPYC, Intel Xeon, Intel Xeon 6975P-C).", "search for the lowest product with the learned potential PET-MAD and D3(BJ) (101 atoms): 335 s on 16 vCPUs (Intel Xeon).", "rev-vdW-DF2 single point of a molecule in our DFT code, with a search for lower electronic states (5 atoms): 20 s on 8 vCPUs (AMD EPYC).", "RPBE single point of a molecule in our DFT code, with a search for lower electronic states (5 atoms): 10 s on 8 vCPUs (AMD EPYC).", "rev-vdW-DF2 single point in our DFT code, with a search for lower electronic states, 6 runs (96 to 101 atoms): 299 to 976 s each on 32 vCPUs (AMD EPYC, AMD EPYC 9755, Intel Xeon).", "RPBE single point in our DFT code, with a search for lower electronic states, 6 runs (96 to 101 atoms): 418 to 2,028 s each on 32 vCPUs (AMD EPYC, AMD EPYC 9755, Intel Xeon).", "r²SCAN+rVV10 force constants by finite differences in our DFT code, 4 runs (101 atoms): 6,627 to 15,404 s each on 32 vCPUs (AMD EPYC, AMD EPYC 9755, Intel Xeon).", "r²SCAN+rVV10 force constants by finite differences in our DFT code (5 atoms): 83 s on 8 vCPUs (AMD EPYC).", "r²SCAN+rVV10 force constants by finite differences in our DFT code, 2 runs (96 atoms): 2,575 to 3,211 s each on 16 vCPUs (Intel Xeon).", "a run of our DFT code that needed more memory (96 atoms): 10,564 s on 16 vCPUs (AMD EPYC)."]}